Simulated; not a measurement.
{"step": "Rh(hfac)* + O* → Rh* + CF3C(O)2CHC(CF3)O*", "abbreviations": {"hfac": "hexafluoroacetylacetonate, C5HO2F6"}, "face": "Rh(111)", "about": "Part of a network of reactions for the thermal atomic layer deposition of Rh on itself. The slab was cut from the crystal at rev-vdW-DF2's lattice (a = 3.811 Å), and is 6.6 Å thick, with its lowest 50% of atoms held. In rev-vdW-DF2's tests of this slab with Cl, CO and an adatom, a finer k-mesh than the energies' moved an energy of adsorption by up to 0.01 eV (0.6%), a wider cell (where the site was the same) by 0.04 eV (2.1%), and more held layers by 0.06 eV (3.0%), where the percentages are of those energies' mean size. The clean slab has no moment in rev-vdW-DF2, but r²SCAN+rVV10 has a magnetic state that is 3 meV an atom lower, which isn't used.", "method": "Plane-wave PAW DFT in our DFT code. rev-vdW-DF2 made the structures and vibrations, from starts that learned potentials proposed, and r²SCAN+rVV10, optB88-vdW and RPBE are single points on those structures. optB88-vdW is close kin to rev-vdW-DF2, so their agreement shows little, and RPBE has no dispersion, so it binds large fragments too weakly. A star marks what is adsorbed. Each fragment is alone in its cell on a clean face, where a film that grows is crowded and rough. Energies are electronic, with no zero-point energy unless they say so. The slab is Rh100, with its lowest 50 atoms held, in a cell of 1.57 nm² by 25 Å, with a dipole correction. Its k-mesh is 2×2 shifted for structures and 3×3 for energies, which are extrapolated from a Gaussian smearing of 0.2 eV. Each energy had a search for lower electronic states. rev-vdW-DF2's also tested for a magnet, and the other methods have spin only where it found one. Wavenumbers are with the slab held still, so by the reduced mass the stretch of a bond to one of its atoms is too low, by up to about half where that atom is much the lighter. Reactants and products are each at their lowest found, and apart, from runs that aren't among those timed here. Atoms count as bonded within 1.22 times the sum of their covalent radii plus 0.1 Å, and hollows of different stacking aren't told apart.", "search": "The learned potential PET-MAD began 32 scans, and refined the lowest, which it also tried at 24 other places. Another learned potential climbed from 32 copies of the lowest tops. DFT tried 1 of the lowest paths, and a lower one may exist. Moves between sites and conformers are taken to be faster than the step. One calculator jumped between all these structures, which is the likely cause of any warning on its trajectory's energy.", "known_errors": ["Against 15 barriers of small molecules on Ru, Rh, Ir and NiAl, derived from measurements (three are those of functionals that match molecular beams, one of them RPBE), the mean absolute error was 0.41 eV (46% of the mean size) in rev-vdW-DF2, 0.50 (55%) in r²SCAN+rVV10, 0.35 (39%) in optB88-vdW and 0.16 (18%) in RPBE. On average rev-vdW-DF2 put the 7 from the gas 0.56 eV (77%) too low, the 5 splittings on the surface 0.29 eV (31%) too low and the 3 recombinations 0.28 eV (22%) too high. In rev-vdW-DF2, 29 differences between them of over 0.2 eV (0.87 on average) were 58% off, and 86% had the right sign. So rev-vdW-DF2 missed our pass mark (0.2 eV and 25%, with differences under 50% off and 85% right in sign). RPBE met it. Trends between faces are barely tested. No measured case had a halogen, a precursor or a large ligand, or was on Mo or a silicide.", "In all 26 whole reactions that were checked against tabulated enthalpies (of metal halides, carbonyls and RuO₄), all four methods put the way from the gaseous precursor to the film too far uphill, by a mean 1.6 to 1.9 eV a molecule (47% to 57% of the mean size). Their spread doesn't show this error, and how it's shared among the steps is unknown.", "A random 162 steps were searched again on PET-MAD alone, about three times as hard and from another seed. In rev-vdW-DF2 its top was over 0.1 eV lower (about 14% of a typical barrier) in 24, and that much higher in 11. Only 10 of the lower ones were converged saddles that lead to the products, and those were at most 0.5 eV lower.", "As a test of the program alone, VASP made r²SCAN+rVV10 single points on the same structures for 1099 steps of smaller fragments without spin. Its barriers differed from our DFT code's by a mean 0.004 eV (0.6% of their mean size), and by at most 0.03."], "outcome": "The top is a saddle that was converged on DFT's forces, with a negative curvature along its mode. DFT relaxations from its two sides gave the structures before and after it. Those could stop at 0.05 eV/Å, so either may be a shelf and no true minimum. It's the highest point of a path of several stages, not all of which DFT followed.", "top_above_the_reactants_eV": {"rev-vdW-DF2": 1.49, "r²SCAN+rVV10": 1.6, "optB88-vdW": 1.49, "RPBE": 1.39, "range": "0.21 eV, 14% of their mean size (0.11 eV without RPBE)"}, "reaction_energy_eV": {"rev-vdW-DF2": 0.9, "r²SCAN+rVV10": 0.9, "optB88-vdW": 0.94, "RPBE": 0.87, "range": "0.07 eV, 8% of their mean size (0.04 eV without RPBE)", "signs": "agree"}, "rates": {"about": "By transition-state theory, at kT/h over the highest in free energy of the top and the two sides, with no tunnelling, diffusion or count of equivalent paths. Where two fragments meet, a constant is per site, and is to be multiplied by both coverages. The adsorbate's atoms vibrate harmonically on a rigid slab, with imaginary modes and those under 50 cm⁻¹ raised to that, which understates the entropy of what is loosely bound.", "°C": [200, 300, 400], "forward": {"rev-vdW-DF2_zero_point_change_to_the_top_eV": -0.02, "rev-vdW-DF2_prefactor_over_the_top_at_300_°C_per_s": "4.5e+12", "log10_rate_constant_per_s": {"rev-vdW-DF2": [-3.0, -0.3, 1.7], "r²SCAN+rVV10": [-4.2, -1.3, 0.8], "optB88-vdW": [-3.0, -0.2, 1.7], "RPBE": [-1.9, 0.7, 2.5], "range": [2.3, 2.0, 1.7], "range_without_RPBE": [1.2, 1.1, 0.9]}}, "backward": {"rev-vdW-DF2_zero_point_change_to_the_top_eV": -0.06, "rev-vdW-DF2_prefactor_over_the_top_at_300_°C_per_s": "1.3e+13", "log10_rate_constant_per_s": {"rev-vdW-DF2": [7.4, 8.4, 9.2], "r²SCAN+rVV10": [6.2, 7.5, 8.4], "optB88-vdW": [7.8, 8.8, 9.5], "RPBE": [8.1, 9.1, 9.7], "range": [1.9, 1.6, 1.3], "range_without_RPBE": [1.6, 1.3, 1.1]}}}, "in_rev-vdW-DF2": {"apart": {"Rh(hfac)*": "Rh to 3 Rh; O to 2 Rh; C to 1 Rh (×2)", "O*": "O to 3 Rh", "Rh*": "Rh to 3 Rh", "CF3C(O)2CHC(CF3)O*": "O to 1 Rh (×2); C to 1 Rh (×2); O to 2 Rh"}, "along_the_path": {"before": {"eV_against_the_top_on_the_structures_mesh": -0.53, "parting_Rh1–O2_Å": 2.23, "forming_C3–O16_Å": 2.86, "bonded": "Rh to 3 Rh; C to 1 Rh (×2); O to 1 Rh (×2)"}, "top": {"eV_against_the_top_on_the_structures_mesh": 0.0, "parting_Rh1–O2_Å": 2.1, "forming_C3–O16_Å": 1.81, "bonded": "Rh to 3 Rh; C to 1 Rh (×2); O to 1 Rh (×2)"}, "after": {"eV_against_the_top_on_the_structures_mesh": -0.54, "parting_Rh1–O2_Å": 1.91, "forming_C3–O16_Å": 1.38, "bonded": "Rh to 3 Rh; C to 1 Rh (×2); O to 1 Rh (×2)"}}, "at_the_top": {"bonds_to_the_slab_Å": {"Rh1–Rh(s)": [2.42, 2.52, 2.99], "C4–Rh(s)": [2.11], "C6–Rh(s)": [2.32], "O7–Rh(s)": [2.03], "O16–Rh(s)": [1.99]}, "own_bonds_Å": {"Rh1–O2": 2.1, "O2–C3": 1.29, "C3–C4": 1.53, "C4–C6": 1.5, "C6–O7": 1.32, "C6–C8": 1.55, "C8–F9": 1.35, "C8–F10": 1.36, "C8–F11": 1.35, "C3–C12": 1.56, "C12–F13": 1.36, "C12–F14": 1.35, "C12–F15": 1.34, "Rh1–O16": 1.94}, "bader_charge_e": -0.89, "bader_charges_e": {"Rh1": 0.56, "O2": -1.04, "C3": 0.94, "C4": -0.11, "C6": 0.62, "O7": -0.96, "C8": 1.75, "F9": -0.64, "F10": -0.64, "F11": -0.61, "C12": 1.77, "F13": -0.63, "F14": -0.62, "F15": -0.62, "O16": -0.71}, "work_function_eV": {"clean": 5.42, "with_it": 5.94}, "d_band_centre_of_the_bonded_atoms_when_clean_eV": -1.77, "largest_move_of_a_slab_atom_Å": 0.14, "wavenumbers_cm-1": "298i 30 40 51 60 61 70 87 101 106 154 156 171 199 231 246 286 300 330 363 396 431 445 492 495 509 537 553 567 580 649 688 714 763 788 924 957 1018 1059 1085 1090 1121 1150 1191 1196 1273 1355 2978", "structure_Å": "Rh1 0.00 0.00 2.04; O2 1.60 0.57 3.27; C3 1.71 1.81 2.94; C4 2.88 2.34 2.11; H5 3.05 3.40 2.37; C6 4.18 1.59 2.13; O7 4.15 0.27 2.01; C8 5.21 2.05 3.18; F9 6.43 1.50 2.97; F10 5.35 3.39 3.21; F11 4.81 1.66 4.41; C12 1.28 2.84 4.04; F13 1.03 4.06 3.50; F14 2.29 2.98 4.94; F15 0.19 2.43 4.70; O16 0.15 1.94 2.03; Rh(s) 1.22 -0.18 -0.04; Rh(s) -0.17 2.26 0.09; Rh(s) -1.58 -0.17 0.08; Rh(s) 2.52 2.25 0.03; Rh(s) 5.18 2.22 0.13; Rh(s) 3.87 -0.14 0.04"}}, "notes": ["Whatever has over nine atoms other than H is in a wider cell than the rest. Each energy is taken against its own cell's clean slab."], "run_times": ["a search for a fragment's poses with the learned potential PET-MAD (115 atoms): 892 s on 16 vCPUs (AMD EPYC).", "a search for a step's saddles with the learned potential PET-MAD (116 atoms): 3,015 s on 16 vCPUs (AMD EPYC).", "rev-vdW-DF2 search for a saddle and its ends in our DFT code, with the learned potential PET-MAD choosing the steps (116 atoms): 5,573 s on 16 vCPUs (Intel Xeon).", "rev-vdW-DF2 relaxation of a slab in our DFT code (100 atoms): 59 s on 16 vCPUs (AMD EPYC).", "rev-vdW-DF2 single point on a slab in our DFT code, with a search for lower electronic states, 3 runs (100 to 116 atoms): 37 to 1,149 s each on 16 vCPUs (AMD EPYC, Intel Xeon).", "r²SCAN+rVV10 single point on a slab in our DFT code, with a search for lower electronic states, 2 runs (100 to 116 atoms): 352 to 897 s each on 16 vCPUs (AMD EPYC, Intel Xeon).", "optB88-vdW single point on a slab in our DFT code, with a search for lower electronic states, 2 runs (100 to 116 atoms): 75 to 165 s each on 16 vCPUs (AMD EPYC).", "RPBE single point on a slab in our DFT code, with a search for lower electronic states, 2 runs (100 to 116 atoms): 57 to 162 s each on 16 vCPUs (AMD EPYC, Intel Xeon).", "searches for saddles and their ends with a learned potential, and not DFT (116 atoms): 15 s on one shared H100.", "rev-vdW-DF2 force constants of an adsorbate by finite differences in our DFT code, 3 runs (116 atoms): 1,226 to 4,215 s each on 16 vCPUs (AMD EPYC, Intel Xeon)."]}